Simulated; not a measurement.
{"formula": "C9H21O4P", "space_group": "P6_3", "property": "refractive index and optical absorption", "method": {"name": "r²SCAN+rVV10 by independent particles, moved to HSE06's gap, without excitons, local fields, phonons or spin–orbit coupling", "program": "dft", "known_error": "In our tests on three crystals of molecules or rare-gas atoms the refractive index was 6 to 9% too high, partly because their relaxed cells are denser than the measured ones."}, "notes": ["The onsets rest on HSE06's gap, which is too narrow in such crystals, and leave out excitons, which lower a real edge and so take back much of that error, or reverse it. In our two tests, that gap lay 0.3 and 0.4 eV above the measured edge of absorption.", "Coordinates of k are in the reciprocal axes of the conventional cell.", "The remaining notes are on the crystal's structure and ground state.", "In a crystal of molecules, the gap in r²SCAN+rVV10 was typically 35 to 45% narrower than by G₀W₀ in our tests."], "values": {"refractive_index_at_long_wavelengths": 1.59, "electronic_permittivity": 2.51, "refractive_index_at_589_nm": 1.6, "refractive_index_at_589_nm_by_polarisation": {"across c": 1.6, "along c": 1.59}, "birefringence_at_long_wavelengths": 0.017, "birefringence_at_589_nm": 0.018, "abbe_number": 68, "onset_of_direct_absorption_at_1_per_μm_eV": 7.33, "onset_above_band_gap_eV": 0.17, "onset_of_direct_absorption_at_10_per_μm_eV": 7.72, "direct_absorption_at_589_nm_per_μm": 0, "efficiency_of_an_ideal_solar_cell_0.5_μm_thick_by_direct_absorption_percent": 0.0}, "structure": {"cell": {"a": 9.623, "c": 6.914}, "sites": [["C", "6c", 0.0347, 0.3938, 0], ["C", "6c", 0.0616, 0.7803, 0.5647], ["C", "6c", 0.212, 0.4679, 0.0525], ["H", "6c", 0.0153, 0.5388, 0.5695], ["H", "6c", 0.0247, 0.8539, 0.483], ["H", "6c", 0.0196, 0.3992, 0.8439], ["H", "6c", 0.038, 0.7895, 0.7185], ["H", "6c", 0.1326, 0.7381, -0.0009], ["H", "6c", 0.2263, 0.4741, 0.2102], ["H", "6c", 0.2192, 0.4823, 0.6025], ["P", "2b", "1/3", "2/3", 0.9566], ["O", "2b", "1/3", "2/3", 0.7355], ["O", "6c", 0.1546, 0.3828, 0.53]], "relaxed_in": "r²SCAN+rVV10", "starting_structure": "a measured one from the Crystallography Open Database"}, "ground_state": {"method": "r²SCAN+rVV10", "program": "dft", "energy_above_hull_meV_per_atom": 126, "magnetic_order": "none"}, "notes_on_the_results": {"notes": ["Every transition is moved up by 1.18 eV, which makes the least direct gap 7.32 eV, as in HSE06. The band gap in HSE06 is 7.17 eV, and without phonons nothing is absorbed between the two.", "The transition across r²SCAN+rVV10's least direct gap, at a point near k = (0, 0, 0.28), is weak: its Kane energy 2|p|²/m is 0.05 eV, as a mean over polarisations (0.07 across c and 0.00 along c). The first transition at that point whose mean Kane energy is 1 eV or more lies 1.09 eV higher.", "The polarisations' onsets lie close together: their spread, from where one reaches 1 per μm to where all do, is 0.03 eV.", "Up to 14 eV, the mean ε₂, smoothed by 0.1 eV, has peaks of 0.50 at 7.8 eV, 1.6 at 9.4 eV, 3.6 at 11.5 eV and 3.3 at 13.5 eV.", "The remaining notes are on the crystal's structure and ground state.", "Its volume ends 6% smaller than in the measured structure from which it began. The calculation leaves out thermal and zero-point expansion."]}, "run_times": {"this_property": ["HSE06 single point with band energies (70 atoms, 12 k-points, bands at 6 k-points): 31 s on 16 vCPUs (AMD EPYC).", "r²SCAN+rVV10 single point with independent-particle optics (70 atoms, 36 k-points, 243 bands, k·p interpolation between the k-points): 31 s on 16 vCPUs (AMD EPYC).", "r²SCAN+rVV10 single point with independent-particle optics (70 atoms, 36 k-points, 1 k-point for the optics, 112 empty bands): 25 s on 16 vCPUs (AMD EPYC).", "Together these used 23 vCPU-minutes."]}}